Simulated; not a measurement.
{"formula": "CaAgRhF6", "space_group": "P4_2nm", "property": "infrared spectrum", "method": {"name": "r²SCAN, from the harmonic vibrations at Γ and the Born charges", "program": "dft", "known_error": "In our tests of r²SCAN on 200 measured infrared and Raman lines of 41 crystals, half of the frequencies were within 1.6% and nine in ten within 7%, soft ones worst, but no intensity was compared with a measurement."}, "notes": ["By symmetry, the optical modes are 3B1 + 9B2, seen in Raman spectra alone; 8A1 + 14E, seen in both Raman and infrared spectra; and 3A2, seen in neither.", "Only a few kinds of bond are examined in naming a mode's motion, so it may also stretch others.", "The lines are at their harmonic, transverse frequencies, and a negative one is imaginary. Stability away from Γ wasn't calculated. Intensities are areas, averaged over directions and for a mole of the formula as it's written. A relative one has the largest as 100, and is null where symmetry forbids the line. Brackets give the direction of the field that is absorbed. Only the main shares of the kinetic energy are given.", "The remaining notes are on the crystal's structure and ground state.", "r²SCAN puts Cu's and Ag's filled d levels too high, so such a compound's gap is typically 1 to 2 eV too narrow, and can close."], "caution": "Some of these results are doubtful; see the notes after them.", "structure": {"cell": {"a": 5.111, "c": 10.268}, "sites": [["Ag", "2a", 0, 0, 0], ["Ca", "2a", 0, 0, 0.3274], ["Rh", "2a", 0, 0, 0.664], ["F", "4c", 0.1767, 0.1767, 0.5151], ["F", "4c", 0.1895, 0.1895, 0.805], ["F", "4c", 0.2251, 0.2251, 0.1721]], "relaxed_in": "r²SCAN", "starting_structure": "a calculated one from the Alexandria database"}, "values": {"infrared_active_lines": 22, "strongest_line_cm-1": 481, "its_intensity_km_per_mol": 542, "total_intensity_km_per_mol": 2273, "highest_polar_longitudinal_frequency_cm-1": 561, "lines": [{"frequency_cm-1": -18, "symmetry": "B1", "relative_intensity": null, "raman_active": true, "kinetic_energy": "F 100%", "motion": "turns RhF₆ groups"}, {"frequency_cm-1": 25, "symmetry": "E (⊥ c)", "relative_intensity": 0, "raman_active": true, "kinetic_energy": "Ag 69%, F 22%"}, {"frequency_cm-1": 39, "symmetry": "A2", "relative_intensity": null, "raman_active": false, "kinetic_energy": "F 100%", "motion": "turns RhF₆ groups"}, {"frequency_cm-1": 58, "symmetry": "E (⊥ c)", "relative_intensity": 0, "raman_active": true, "kinetic_energy": "F 43%, Rh 39%", "motion": "shifts RhF₆ groups"}, {"frequency_cm-1": 95, "symmetry": "B2", "relative_intensity": null, "raman_active": true, "kinetic_energy": "Ag 82%"}, {"frequency_cm-1": 102, "symmetry": "E (⊥ c)", "relative_intensity": 3, "raman_active": true, "kinetic_energy": "Ag 47%, F 40%"}, {"frequency_cm-1": 114, "symmetry": "E (⊥ c)", "relative_intensity": 7, "raman_active": true, "kinetic_energy": "F 67%, Ag 23%"}, {"frequency_cm-1": 133, "symmetry": "A1 (∥ c)", "relative_intensity": 4, "raman_active": true, "kinetic_energy": "Ag 67%"}, {"frequency_cm-1": 149, "symmetry": "B2", "relative_intensity": null, "raman_active": true, "kinetic_energy": "Rh 57%, F 34%", "motion": "shifts RhF₆ groups"}, {"frequency_cm-1": 163, "symmetry": "E (⊥ c)", "relative_intensity": 7, "raman_active": true, "kinetic_energy": "F 44%, Ca 42%"}, {"frequency_cm-1": 177, "symmetry": "B1", "relative_intensity": null, "raman_active": true, "kinetic_energy": "F 100%", "motion": "bends RhF₆ groups"}, {"frequency_cm-1": 178, "symmetry": "A2", "relative_intensity": null, "raman_active": false, "kinetic_energy": "F 100%", "motion": "bends RhF₆ groups"}, {"frequency_cm-1": 193, "symmetry": "E (⊥ c)", "relative_intensity": 11, "raman_active": true, "kinetic_energy": "F 66%, Ca 25%"}, {"frequency_cm-1": 200, "symmetry": "B2", "relative_intensity": null, "raman_active": true, "kinetic_energy": "Ca 57%, F 39%"}, {"frequency_cm-1": 209, "symmetry": "A2", "relative_intensity": null, "raman_active": false, "kinetic_energy": "F 100%", "motion": "bends RhF₆ groups"}, {"frequency_cm-1": 212, "symmetry": "B1", "relative_intensity": null, "raman_active": true, "kinetic_energy": "F 100%", "motion": "bends RhF₆ groups"}, {"frequency_cm-1": 221, "symmetry": "E (⊥ c)", "relative_intensity": 4, "raman_active": true, "kinetic_energy": "F 79%", "motion": "bends RhF₆ groups"}, {"frequency_cm-1": 229, "symmetry": "A1 (∥ c)", "relative_intensity": 29, "raman_active": true, "kinetic_energy": "Ca 55%, F 32%"}, {"frequency_cm-1": 236, "symmetry": "E (⊥ c)", "relative_intensity": 8, "raman_active": true, "kinetic_energy": "F 77%", "motion": "bends RhF₆ groups"}, {"frequency_cm-1": 253, "symmetry": "E (⊥ c)", "relative_intensity": 5, "raman_active": true, "kinetic_energy": "F 64%, Rh 23%", "motion": "bends RhF₆ groups"}, {"frequency_cm-1": 275, "symmetry": "E (⊥ c)", "relative_intensity": 1, "raman_active": true, "kinetic_energy": "F 48%, Ca 42%"}, {"frequency_cm-1": 287, "symmetry": "E (⊥ c)", "relative_intensity": 18, "raman_active": true, "kinetic_energy": "F 80%, Ca 17%", "motion": "bends RhF₆ groups"}, {"frequency_cm-1": 289, "symmetry": "A1 (∥ c)", "relative_intensity": 6, "raman_active": true, "kinetic_energy": "F 93%", "motion": "bends RhF₆ groups"}, {"frequency_cm-1": 292, "symmetry": "A1 (∥ c)", "relative_intensity": 4, "raman_active": true, "kinetic_energy": "F 75%, Ca 20%", "motion": "bends RhF₆ groups"}, {"frequency_cm-1": 293, "symmetry": "B2", "relative_intensity": null, "raman_active": true, "kinetic_energy": "F 89%", "motion": "bends RhF₆ groups"}, {"frequency_cm-1": 316, "symmetry": "B2", "relative_intensity": null, "raman_active": true, "kinetic_energy": "F 88%", "motion": "bends RhF₆ groups"}, {"frequency_cm-1": 358, "symmetry": "A1 (∥ c)", "relative_intensity": 31, "raman_active": true, "kinetic_energy": "F 86%", "motion": "bends RhF₆ groups"}, {"frequency_cm-1": 375, "symmetry": "B2", "relative_intensity": null, "raman_active": true, "kinetic_energy": "F 74%, Ca 23%", "motion": "bends RhF₆ groups"}, {"frequency_cm-1": 481, "symmetry": "E (⊥ c)", "relative_intensity": 100, "raman_active": true, "kinetic_energy": "F 79%, Rh 21%", "motion": "stretches Rh–F antisymmetrically"}, {"frequency_cm-1": 483, "symmetry": "E (⊥ c)", "relative_intensity": 50, "raman_active": true, "kinetic_energy": "F 88%", "motion": "stretches Rh–F antisymmetrically"}, {"frequency_cm-1": 483, "symmetry": "A1 (∥ c)", "relative_intensity": 56, "raman_active": true, "kinetic_energy": "F 76%, Rh 23%", "motion": "stretches Rh–F antisymmetrically"}, {"frequency_cm-1": 489, "symmetry": "E (⊥ c)", "relative_intensity": 57, "raman_active": true, "kinetic_energy": "F 72%, Rh 27%", "motion": "stretches Rh–F antisymmetrically"}, {"frequency_cm-1": 490, "symmetry": "A1 (∥ c)", "relative_intensity": 14, "raman_active": true, "kinetic_energy": "F 93%", "motion": "stretches Rh–F antisymmetrically"}, {"frequency_cm-1": 490, "symmetry": "B2", "relative_intensity": null, "raman_active": true, "kinetic_energy": "F 100%", "motion": "stretches Rh–F antisymmetrically"}, {"frequency_cm-1": 522, "symmetry": "B2", "relative_intensity": null, "raman_active": true, "kinetic_energy": "F 90%", "motion": "stretches Rh–F"}, {"frequency_cm-1": 528, "symmetry": "A1 (∥ c)", "relative_intensity": 4, "raman_active": true, "kinetic_energy": "F 99%", "motion": "stretches Rh–F symmetrically"}, {"frequency_cm-1": 553, "symmetry": "B2", "relative_intensity": null, "raman_active": true, "kinetic_energy": "F 77%, Rh 20%", "motion": "stretches Rh–F"}]}, "ground_state": {"method": "r²SCAN", "program": "dft", "energy_above_hull_meV_per_atom": 38, "magnetic_order": "none"}, "notes_on_the_results": {"notes": ["The Born charges, as means over directions and each element's atoms, are 1.34 for Ag, 2.58 for Ca, 2.70 for Rh and −1.10 for F. A line's dipole needn't follow from the mean Born charges, since their principal values run from −2.17 to −0.47 for F.", "The lowest vibration at Γ, at 18i cm⁻¹, is too near zero to tell whether the crystal would distort."]}, "run_times": {"this_property": ["r²SCAN DFPT Γ-point phonons, permittivity and Born charges with their ground state (18 atoms, 64 k-points, further k-points of its own for the field's response): 53 s on 16 vCPUs (AMD EPYC)."]}}